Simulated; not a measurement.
{"formula": "CaYAuZn", "space_group": "F-43m", "property": "orbital make-up of the electronic states", "method": {"name": "r²SCAN, with Löwdin's projections of the states", "program": "our DFT code", "known_error": "In our tests on 61 crystals, our DFT code and VASP agreed within 0.05 eV on a centre and 1 point on a share nine times in ten, but another choice of orbitals often changes a share by 10 to 60% of itself, and typically moves a centre by 0.1 eV, or by 0.3 for an early metal's d and 0.7 for a metal's p."}, "notes": ["Our DFT code projects the states on free atoms' orbitals, made orthogonal by Löwdin's method, and our own script averages over energy, so counts and shares are approximate.", "A shell's centre is the mean energy of the middle 80% of its filled states, over all its element's atoms, and its marks are the means around their 10% and 90% points. Its count includes its share of the bonds, so a formally empty shell has one too.", "In our tests against measurement (in arXiv:1505.05245 and arXiv:2007.11150), r²SCAN put the d states of Zn and Cd 1.6 to 3.2 eV too high.", "Energies are from the Fermi level, and states are counted down to −12 eV, or −17 for Y 4d and Zn 3d. A shell may have gaps between its marks, so its centre is a mean and needn't be a level. Weight in a distant band can pull a mark far out, and the centre too.", "Densities of states are of both spins, and are converged to about 5%, except beside narrow peaks and in dips. Those at the Fermi level are averaged over about 0.1 eV, so beside a steep edge they take in its tail.", "The rest of the states lies in shells that aren't named, such as most elements' outer s, or in no orbital, as between the atoms. Most metals' empty p shells aren't projected on, so their neighbours' counts and shares take in part of that weight.", "The empty d shell of Ca is projected on for the shares, and not for the counts.", "The d shells of Ca and Y are wide enough to take in part of the neighbours' states, so their weight in the filled states and at the Fermi level can be too high.", "These states are calculated without spin–orbit coupling, which would split Au 5d."], "values": {"filled_shells": {"Y 4d": {"electrons_per_atom": 2.5, "centre_eV": -1.94, "lower_mark_eV": -5.0, "upper_mark_eV": -0.3}, "Au 5d": {"electrons_per_atom": 9.7, "centre_eV": -4.79, "lower_mark_eV": -5.1, "upper_mark_eV": -4.4}, "Zn 3d": {"electrons_per_atom": 10.0, "centre_eV": -7.3, "lower_mark_eV": -7.3, "upper_mark_eV": -7.3}}, "states_at_the_fermi_level_per_eV_per_atom": 0.58, "mean_states_per_eV_per_atom_in_ranges_from_the_fermi_level": {"−1.5 to 0 eV": 0.57, "−0.3 to 0 eV": 0.57, "0 to 0.3 eV": 0.53, "0 to 1.5 eV": 0.65}, "shares_at_the_fermi_level_percent": {"Y 4d": 42, "Ca 3d": 16, "Au 5d": 3, "the rest": 39}, "states_at_the_fermi_level_per_eV_per_atom_of_its_element": {"Ca 3d": 0.36, "Y 4d": 0.96, "Au 5d": 0.075, "Zn 3d": 0.008}}, "structure": {"cell": {"a": 7.164}, "sites": [["Ca", "4a", 0, 0, 0], ["Y", "4b", 0.5, 0.5, 0.5], ["Au", "4c", 0.25, 0.25, 0.25], ["Zn", "4d", 0.75, 0.75, 0.75]], "relaxed_in": "r²SCAN", "starting_structure": "a calculated one from the Open Quantum Materials Database"}, "ground_state": {"method": "r²SCAN", "program": "our DFT code", "energy_above_hull_meV_per_atom": 68, "magnetic_order": "none"}, "notes_on_the_results": {"notes": ["Within 1.5 eV of the Fermi level the density of states, per eV and atom and averaged over about 0.1 eV, is highest (1.40) at +1.40 eV. Within 1.5 eV of the Fermi level it is lowest (0.22) at the lower end of that range."]}, "run_times": {"this_property": ["Our DFT code, r²SCAN single point with density of states, 2 runs (4 atoms, 9×9×9 k-mesh, 16×16×16 k-mesh for the density of states): 16 to 17 s each on 4 vCPUs (AMD EPYC).", "Of these, the runs added for the analysis of the shells (methods run: r²SCAN) used 64 vCPU-seconds.", "Of these, the runs added for the analysis of the Fermi level (methods run: r²SCAN) used 68 vCPU-seconds.", "A calculation may also rest on runs that weren't added for it."]}}